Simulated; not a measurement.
{"formula": "Fe6Al2C", "space_group": "P4/mmm", "property": "relaxed structure and formation energy", "method": {"name": "r²SCAN", "program": "dft", "known_error": "On magnetic metals in our tests, it missed measured formation enthalpies by 0.08 eV per atom and volumes by 2% on average. Its competing phases and elements may have used any of our builds. Put on one zero, their energies agreed within 0.13 meV per atom in nine of ten, but about one magnetic run in fifty ended in another state."}, "notes": ["A learned potential took the relaxation's first steps, and DFT finished it. No distortion of lower symmetry was looked for, except any that an order of spins or orbitals brings, so the crystal may be unstable against one.", "The hull is built from a list of measured and predicted phases of these elements, in the same method. Most of those were relaxed by a learned potential and then loosely by DFT, which in a few left the potential's cell as it was.", "In our tests the cohesive energies of 22 transition metals missed by 0.4 eV per atom on average, and a compound carries its elements' errors in proportion.", "The states at the Fermi level are averaged over about 0.1 eV.", "A label such as Fe1 counts that element's sites, in the structure's order.", "Our list of phases has no other structure of this formula, so none was compared.", "r²SCAN puts the magnetic metals Cr, Fe and Co too low in energy beside many of their compounds, so one that has been made can seem unstable, most of all where that element is among its competing phases. In our tests, the formation energies of CoSb, Co₂P, Zr₂Co, HfCo₂, FeGe, FeSi and Cr₃Si lay about 0.1 to 0.2 eV per atom above measured ones, but those of Pt's alloys with Cr or Fe (CrPt₃, FePt, FePt₃ and Fe₃Pt) lay about as far below.", "r²SCAN can give a metal moments that are too large, or that the real one lacks, and can choose the wrong order."], "caution": "Some of these results are doubtful; see the notes after them.", "values": {"formation_energy_eV_per_atom": -0.08, "energy_above_hull_meV_per_atom": 87, "cohesive_energy_eV_per_atom": 4.83, "band_gap_eV": 0.0, "states_at_fermi_level_per_eV_per_atom": 0.42, "unenhanced_sommerfeld_coefficient_mJ_per_K2_per_mol_of_atoms": 0.99, "density_g_per_cm3": 6.41, "volume_Å3_per_atom": 11.55, "magnetic_order": "ferrimagnetic", "kind_of_order_is_decided_in_this_method": false, "net_moment_μB_per_formula_unit": 5.57, "dimensions_of_bonding": 3, "is_polar": false, "nearest_neighbours_Å": {"Fe–C": 1.92, "Fe–Fe": 2.48, "Fe–Al": 2.59}, "neighbours": {"Fe1": "8 Fe (4 at 2.48 and 4 at 2.72 Å) and 4 Al at 2.59 Å [cuboctahedron]", "Fe2": "2 C at 1.92 Å (180° apart), 4 Al at 2.61 Å and 8 Fe (4 at 2.72 and 4 at 2.74 Å)", "Fe3": "1 C at 1.94 Å, 8 Fe (4 at 2.48 and 4 at 2.74 Å) and 4 Al at 2.73 Å", "Al": "12 Fe (4 at 2.59, 4 at 2.61 and 4 at 2.73 Å) [cuboctahedron]", "C": "6 Fe (4 at 1.92 and 2 at 1.94 Å) [CFe₆ octahedron]"}, "shortest_distances_of_other_pairs_Å": {"Al–Al": 3.48}, "lowest_mixture_of_other_formulas": [{"formula": "Fe3Al", "space_group": "R-3m", "share_of_atoms": 0.889, "formation_energy_eV_per_atom": -0.188, "structure_is_from": "our own calculations"}, {"formula": "C", "share_of_atoms": 0.111}], "energy_above_that_mixture_meV_per_atom": 87}, "structure": {"cell": {"a": 3.85, "c": 7.013}, "sites": [["Fe", "2e", 0, 0.5, 0.5], ["Fe", "2f", 0, 0.5, 0], ["Fe", "2g", 0, 0, 0.2771], ["Al", "2h", 0.5, 0.5, 0.252], ["C", "1a", 0, 0, 0]], "relaxed_in": "r²SCAN", "before_relaxation": {"source": "a calculated one, made by putting other elements into a structure from the Materials Project or the Crystallography Open Database and relaxing it with the learned potential PET-OMat", "space_group": "P4/mmm", "cell": {"a": 3.765, "c": 7.071}, "sites": [["Fe", "2e", 0, 0.5, 0.5], ["Fe", "2f", 0, 0.5, 0], ["Fe", "2g", 0, 0, 0.2705], ["Al", "2h", 0.5, 0.5, 0.2473], ["C", "1a", 0, 0, 0]]}}, "notes_on_the_results": {"notes": ["The formation energy is relative to ferromagnetic bcc Fe, fcc Al and graphite.", "The relaxed crystal is itself among the listed phases, one from Alexandria.", "The magnetic order is undecided, since the lowest states are too close to rank with confidence."]}, "run_times": {"relaxation_and_ground_state": ["r²SCAN single point, 30 runs: from 6 s (9 atoms, 300 k-points, light settings) to 50 s (9 atoms, 300 k-points, spin-polarised, light settings) on 4 vCPUs (AMD EPYC), summing to 9.2 min.", "r²SCAN single point, 7 runs (spin-polarised): from 9 s (18 atoms, 150 k-points, light settings) to 15 s (18 atoms, 200 k-points, light settings) on 16 vCPUs (AMD EPYC), summing to 85 s.", "r²SCAN relaxation, 4 runs (spin-polarised): from 10 s (9 atoms, 384 k-points, 5 steps) to 35 s (18 atoms, 192 k-points, 8 steps) on 16 vCPUs (AMD EPYC), summing to 74 s.", "r²SCAN single point (9 atoms, 294 k-points, spin-polarised, light settings): 31 s on 4 vCPUs (AMD EPYC).", "r²SCAN single point with band energies (9 atoms, 810 k-points, bands at 205 k-points, spin-polarised): 12 s on 16 vCPUs (AMD EPYC).", "Together these used 84 vCPU-minutes."]}}